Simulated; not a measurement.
{"molecule": "MoO2Br2", "what": "The cross section and rate for the ionisation of dibromodioxomolybdenum by electrons, with its polarisability, in the gas", "formula": "Br2MoO2", "about": "Each species is calculated as one molecule in vacuum, in its lowest form found. Molecules are chosen to fill series, and some have never been made.", "series": ["The ions of MO2Br2, in the gas", "The ions of MoO2X2, in the gas", "The ions of MoOₙBr2, in the gas", "The ions of MoO2Brₙ, in the gas"], "method": {"structure": "The lowest form found of the neutral, a singlet, from starts that the learned potential OrbMol-v2 proposed. It was relaxed in ωB97X-D3(BJ), in PySCF.", "cross_section": "The binary-encounter-Bethe (BEB) model of Kim and Rudd (Phys. Rev. A 50, 3954), a formula with no fitted constant, on the binding and kinetic energies of Hartree–Fock orbitals from PySCF 2.15.1. Those are in def2-TZVP. The level with the largest share (94%) of the orbital that ωB97X-D3(BJ)'s ion lacks is moved to ωB97M-V's vertical ionisation energy, as is any that lies above that, and the others keep Hartree–Fock's energies, which are often too deep. The rates depend strongly on those levels, so they're rougher than the peak. It's the total over all the ions that a collision gives, but leaves out excitation followed by autoionisation. Orbitals of like energies are listed together. Atoms beyond Ne have that basis uncontracted, and SBKJC core potentials, after Huo and Kim (Chem. Phys. Lett. 319, 576). Ionisation from those cores is left out.", "on_G₀W₀'s_levels": "The same sum, on ωB97X-D3(BJ)'s orbitals in that basis, with their binding energies from PySCF's G₀W₀ (density-fitted, by analytic continuation), and with no level moved. Each estimates a band of the photoelectron spectrum, without spin–orbit coupling, though beyond about 20 eV a real band often breaks up into satellites. Levels that DFT puts deeper than 40 eV only keep DFT's energies, and are marked so. A level's make-up is Löwdin's, in the free atoms' orbitals.", "dipole_and_polarisability": "ωB97M-V without its VV10 term, in PySCF, with all electrons in x2c-TZVPPall and diffuse functions. The polarisability is the electronic part alone, from the dipole in small static fields."}, "checks_against_measurements": ["On 1 measured peak cross section of a transition metal's compound, BEB on Hartree–Fock's levels is off by 0.30 Å² (2.0%), but that is too few to judge. BEB on G₀W₀'s levels is off by 9.7%.", "The rates, and the cross sections away from the peak, aren't checked.", "On 23 measured first photoelectron bands of transition metals' compounds (mostly closed shells), G₀W₀ is off by a mean of 0.25 eV (2.6%) and at most 0.7 eV, which passes the limit of 5% that was set beforehand. Their deeper levels aren't checked.", "On 16 measured polarisabilities (of hydrides, halides, three metallocenes and OsO4), ωB97M-V is off by a mean of 0.31 Å³ (3.6%), which passes the limit of 6% that was set beforehand, as do its trends. It had no case like this one, so this counts as unchecked."], "vertical_ionisation_energy_eV": {"ωB97M-V": 11.24, "PBE0-D3(BJ)": 11.01, "r²SCAN-D4": 10.9, "B2GP-PLYP-D3(BJ)": 11.09, "CCSD(T)": 11.17}, "Hartree–Fock_orbitals_[binding_eV,kinetic_eV,electrons]": [[12.0, 20.9, 2, "moved to the ionisation energy"], [12.3, 23.0, 2], [12.5, 21.3, 2], [13.0, 23.4, 2], [13.6, 31.3, 2], [14.3, 63.0, 2], [14.4, 23.7, 2], [16.0, 58.8, 2], [16.1, 46.1, 2], [16.6, 49.9, 2], [17.7, 63.7, 2], [18.1, 55.2, 2], [28.9, 14.4, 4], [35.1, 83.4, 4], [56.2, 50.6, 4], [57.0, 49.6, 2], [87.7, 33.1, 2], [561.7, 794.7, 4]], "BEB_cross_section_Å²": {"12 eV": 0.0937, "15 eV": 1.28, "20 eV": 4.22, "30 eV": 8.39, "50 eV": 11.9, "70 eV": 12.7, "100 eV": 12.6, "200 eV": 10.2, "500 eV": 6.09, "1000 eV": 3.73}, "its_peak": {"eV": 78, "Å²": 12.8}, "BEB_rate_coefficient_for_Maxwellian_electrons_m³_per_s": {"kT = 2 eV": {"value": 1.7e-16, "with_the_methods'_highest_and_lowest_ionisation_energies": [1.7e-16, 1.9e-16]}, "kT = 3 eV": {"value": 1.8e-15, "with_the_methods'_highest_and_lowest_ionisation_energies": [1.8e-15, 1.9e-15]}, "kT = 5 eV": {"value": 1.4e-14, "with_the_methods'_highest_and_lowest_ionisation_energies": [1.4e-14, 1.5e-14]}, "kT = 10 eV": {"value": 8.2e-14, "with_the_methods'_highest_and_lowest_ionisation_energies": [8.2e-14, 8.3e-14]}}, "on_G₀W₀'s_levels": {"G₀W₀_levels_[binding_eV,kinetic_eV,electrons,make-up]": [[11.3, 22.0, 2, "94% Br 4p"], [11.6, 25.3, 4, "86% Br 4p"], [12.0, 28.3, 2, "76% Br 4p, 21% O 2p"], [12.3, 61.9, 2, "88% O 2p"], [12.6, 33.1, 2, "65% Br 4p, 30% O 2p"], [13.3, 27.3, 2, "74% Br 4p"], [14.1, 54.1, 2, "45% O 2p, 32% Mo 4d"], [14.5, 46.9, 2, "43% O 2p, 37% Mo 4d"], [14.8, 51.1, 2, "54% O 2p, 40% Mo 4d"], [15.2, 63.5, 2, "58% O 2p, 27% Mo 4d"], [15.6, 54.5, 2, "58% O 2p, 36% Mo 4d"], [24.8, 14.7, 4, "92% Br 4s"], [29.0, 84.9, 4, "81% O 2s"], [49.7, 50.0, 6, "95% Mo 4p", "DFT's"], [76.6, 33.2, 2, "96% Mo 4s", "DFT's"], [524.9, 793.8, 4, "100% O 1s", "DFT's"]], "BEB_cross_section_Å²": {"12 eV": 0.18, "15 eV": 1.98, "20 eV": 5.58, "30 eV": 10.2, "50 eV": 14.0, "70 eV": 14.8, "100 eV": 14.5, "200 eV": 11.7, "500 eV": 6.92, "1000 eV": 4.22}, "its_peak": {"eV": 75, "Å²": 14.9}, "BEB_rate_coefficient_for_Maxwellian_electrons_m³_per_s": {"kT = 2 eV": 2.6e-16, "kT = 3 eV": 2.6e-15, "kT = 5 eV": 1.9e-14, "kT = 10 eV": 1e-13}, "agreement": "Its first level, at 11.29 eV, is 1% below ωB97M-V's vertical ionisation energy without its spin–orbit shift. Its peak is 16% above that on Hartree–Fock's levels, and its rate at kT = 3 eV is 42% above theirs."}, "in_ωB97M-V": {"dipole_moment_D": 1.26, "mean_polarisability_Å³": 12.9}, "atoms_in_ωB97X-D3(BJ)_Å": "Mo 0.000 0.000 0.000; O -0.208 1.246 -1.071; O -0.874 0.380 1.355; Br 2.307 -0.193 0.571; Br -0.837 -2.023 -0.947", "run_times": ["ωB97X-D3(BJ) relaxations of a neutral species, with its vibrations, and its single points in four functionals and with spin–orbit coupling, and its ions at that structure, its Hartree–Fock orbitals and its dipole in small fields, in PySCF (5 atoms): 452 s on 8 vCPUs (Intel Xeon).", "ωB97X-D3(BJ) single points of a neutral and its cation, with the neutral's Hartree–Fock orbitals and G0W0 levels, in PySCF (5 atoms): 131 s on 4 vCPUs (Intel Xeon)."]}